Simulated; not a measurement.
{"what": "The passage of one Fe atom through graphene with a six-atom hole (one ring) whose 6 rim atoms each carry one H.", "series": ["Metals through graphene with a six-atom hole (one ring) whose 6 rim atoms each carry one H (the metal changes)", "Fe through openings in graphene (the opening changes)", "Fe through sheets with a six-atom hole (one ring) whose 6 rim atoms each carry one H (the sheet changes)"], "method": "Plane-wave PAW DFT in our DFT code, with a smooth cutoff about 510 eV, Gaussian smearing of 0.05 eV, a dipole correction and a search for lower electronic states at each minimum and top. Structures, and every value that names no other method, are from r²SCAN+rVV10 on a shifted 2×2 k-mesh, at its own lattice constant. The values of HSE06+rVV10, rev-vdW-DF2, RPBE are single points at those structures, and not their own minima or saddles. HSE06's rVV10 has our DFT code's own fitted damping. RPBE has no dispersion. Each value under energies includes the change that r²SCAN+rVV10 gave on a shifted 4×4 k-mesh. The periodic cell is neutral, with one guest, and the sheet free-standing, with no substrate, metal film or field. Energies are static, with no zero-point or thermal terms, and with collinear spin and no spin–orbit coupling.", "search": "The learned potential PET-MAD-S 1.6 proposed the structures: it dropped the atom on up to ten spots of each face (or of one, where they're alike) and put it at 16 random places in the sheet, all within 3.4 Å of the defect's middle, and relaxed 6 ways through, of which 1 had its minima relaxed in DFT. The minima and tops given here were then relaxed in r²SCAN+rVV10, with every atom free and the cell fixed, the tops by a climbing elastic band. The atom was also dropped into the widest channel in r²SCAN+rVV10 itself. The path is the lowest over all those hops, which may be joined through copies by symmetry. Hops that looked far lower than the highest weren't climbed. No path was tried on which the atom stays behind in place of one of the sheet's, so a lower route may exist. Bands were split at their relaxed dips, which then count as stops. The landings and the path were chosen on the coarser k-mesh. In choosing the deepest minimum, one more within 0.15 eV of the lowest was also compared on the finer one.", "lab_check": "The barriers are unchecked, as we found no measured one for a metal's passage through a known opening. Against related measurements, mostly on supported sheets or bulk crystals, r²SCAN+rVV10 missed two of our marks. Taking a top under the free atom's energy plus 0.3 eV as passable, it gave 4 of 5 reported outcomes (3 of them inferred with DFT's help), but not the only one that was blocked, Au at bilayer silica. For K on graphene it gave a binding 46% (0.46 eV) stronger, and a height just over 7% lower, than those on graphite, against marks of 25% and 7%. It met our marks on 6 bond lengths in graphene's holes (1.2% off on average; 4 are EXAFS fits of N-doped carbon powders) and on adatoms' sites and magnetism (5 of 6 right, but not Co's site).", "known_errors": "The search can miss a lower path or minimum. A second one, with other random starts and twice the effort, moved 5 of 58 random cases' barriers by over 0.1 eV: one down by 0.4 eV (53%), and four up by 8 to 14%. Another learned potential led DFT to a barrier over 0.1 eV lower in 2 of 27 (by 4 to 5%), and to such a deeper minimum in 1 of 28 (by 7% of its binding). Cells about twice as large moved 10 barriers by 0.05 eV on average (1.5% of their mean, but 45% of the smallest), and their binding energies by up to 7%, though the cases that depend most on the k-mesh weren't among them. In 4 cases VASP, on the same structures, differed by up to 0.02 eV in the barrier (at most 8%) and up to 0.13 eV in the binding energy (29% of that one).", "definitions": "A minimum counts if the guest has pulled none of the sheet's atoms from its place and lies within 4.2 Å of the defect's axis, or else only where no other was found. A landing is the lowest such one that an atom dropped from that side relaxed into, which can lie within the sheet, or at which the proposed paths stopped at over 0.5 Å from the middle on that side, if the way from there has the same top. A barrier is the path's top over that landing, so it leaves out the energy to get away again afterwards. The binding energy is the free atom's and the empty sheet's, less that of the deepest minimum that counts, which needn't lie on the path. A height is over the sheet's middle plane, as that lies about the atom. The solid metal is bcc Fe.", "doubts": ["Some of these results are doubtful; see the notes after them."], "empty_sheet": {"cell": "C66H6", "unstrained_lattice_constant_A": 2.455, "faces_are_alike": true, "widest_straight_channel_radius_to_the_nuclei_A": 1.82, "buckling_A": 0.02, "cell_moment_muB": {"r²SCAN+rVV10": 0.0, "HSE06+rVV10": 0.0, "rev-vdW-DF2": 0.0, "RPBE": 0.0}, "work_function_of_the_upper_face_eV": 4.26, "about": "This is the lowest form that was found from starts near the plain cut. One whose atoms have hopped to other sites could be lower.", "largest_move_as_the_opening_relaxed_A": 0.13}, "free_atom_moment_muB": {"r²SCAN+rVV10": 4.0, "HSE06+rVV10": 4.0, "rev-vdW-DF2": 4.0, "RPBE": 4.0}, "outcome": "In r²SCAN+rVV10 the cell's moment is 4 μB at the upper landing and 2 at the top, so the barrier assumes that the spin changes freely on the way.", "energies": {"barrier_from_above_eV": {"r²SCAN+rVV10": 1.01, "HSE06+rVV10": 1.14, "rev-vdW-DF2": 0.7, "RPBE": 0.73}, "binding_energy_eV": {"r²SCAN+rVV10": 1.08, "HSE06+rVV10": 0.55, "rev-vdW-DF2": 0.98, "RPBE": 0.44}, "top_over_the_free_atom_eV": {"r²SCAN+rVV10": -0.08, "HSE06+rVV10": 0.59, "rev-vdW-DF2": -0.28, "RPBE": 0.29}, "deepest_minimum_over_the_solid_metal_eV": {"r²SCAN+rVV10": 3.8}, "top_over_the_solid_metal_eV": {"r²SCAN+rVV10": 4.81}, "deepest_minimum_over_an_adatom_on_the_perfect_sheet_eV": {"r²SCAN+rVV10": -0.42, "HSE06+rVV10": -0.41, "rev-vdW-DF2": -0.43, "RPBE": -0.46}, "top_over_an_adatom_on_the_perfect_sheet_eV": {"r²SCAN+rVV10": 0.59, "HSE06+rVV10": 0.72, "rev-vdW-DF2": 0.26, "RPBE": 0.27}}, "agreement": {"barrier_from_above": "The 4 functionals span 0.44 eV (44% of r²SCAN+rVV10's value), and agree on the sign.", "binding_energy": "The 4 functionals span 0.64 eV (59% of r²SCAN+rVV10's value), and agree on the sign.", "top_over_the_free_atom": "The 4 functionals span 0.87 eV, and differ in sign."}, "rates": {"about": "log₁₀ of the passages a second of an atom at the upper landing, by Arrhenius's law with an assumed, and not calculated, attempt frequency of 10¹³ per second. It leaves out getting away on the far side, and the atom's leaving by easier ways.", "at_100_C": {"r²SCAN+rVV10": -0.6, "HSE06+rVV10": -2.4, "rev-vdW-DF2": 3.5, "RPBE": 3.1, "spread_in_decades": 5.9}, "at_400_C": {"r²SCAN+rVV10": 5.4, "HSE06+rVV10": 4.5, "rev-vdW-DF2": 7.8, "RPBE": 7.5, "spread_in_decades": 3.3}}, "landing_from_above": {"height_A": 1.47, "nearest_neighbours_A": {"C": [2.1, 2.1]}, "guest_hirshfeld_moment_muB": 3.71, "guest_bader_charge_e": 0.51, "largest_move_of_a_sheet_atom_A": 0.58, "cell_moment_muB": {"r²SCAN+rVV10": 4.0, "HSE06+rVV10": 4.0, "rev-vdW-DF2": 4.0, "RPBE": 4.0}, "work_function_of_the_upper_face_eV": 4.12}, "top_of_the_path": {"height_A": 0.78, "nearest_neighbours_A": {"H": [1.72], "C": [2.03, 2.08]}, "guest_hirshfeld_moment_muB": 2.44, "guest_bader_charge_e": 0.62, "largest_move_of_a_sheet_atom_A": 1.58, "cell_moment_muB": {"r²SCAN+rVV10": 2.0, "HSE06+rVV10": 4.0, "rev-vdW-DF2": 2.0, "RPBE": 2.0}, "about_the_moments": "On the finer k-mesh r²SCAN+rVV10 gives the cell 4.0 μB, so these moments, and the splitting of any levels, come partly from the coarser one.", "work_function_of_the_upper_face_eV": 4.03, "energy_of_bending_the_sheet_alone_eV": 1.86}, "path": {"about": "From above to below, in r²SCAN+rVV10, without the finer mesh. Energies count from the landing from above, and the images' include the smearing's entropy.", "steps": [{"minimum_eV": 0.0, "height_A": 1.47, "nearest_neighbours_A": {"C": [2.1, 2.1]}}, {"hop": "climbed", "top_eV": 0.99, "images_height_A": [1.46, 2.0, 1.79, 0.78, -0.32, -1.6, -1.75, -2.03, -1.64], "images_eV": [0.0, 0.18, 0.39, 0.99, 0.79, 0.31, 0.04, 0.18, 0.01], "images_cell_moment_muB": [4.0, 4.0, 4.0, 2.0, 2.0, 4.0, 4.0, 4.0, 4.0]}, {"minimum_eV": 0.01, "height_A": -1.64, "nearest_neighbours_A": {"C": [2.22, 2.22, 2.22, 2.22]}}, {"hop": "climbed", "top_eV": 0.04, "images_height_A": [-1.64, -1.63, -1.59, -1.51, -1.47], "images_eV": [0.01, 0.02, 0.04, 0.01, 0.0], "images_cell_moment_muB": [4.0, 4.0, 4.0, 4.0, 4.0]}, {"minimum_eV": 0.0, "height_A": -1.47, "nearest_neighbours_A": {"C": [2.1, 2.1]}}], "crosses_this_far_from_the_axis_A": 1.1, "higher_paths_tops_eV": [1.31]}, "structures": {"about": "Cartesian positions in Å, from r²SCAN+rVV10, of the guest and of 24 of the sheet's atoms about its way.", "cell": [[14.728, 0.0, 0.0], [-7.364, 12.755, 0.0], [0.0, 0.0, 14.0]], "empty": ["C -1.22 3.55 0.00", "C 0.00 2.89 -0.01", "C 2.47 -2.83 0.00", "C 2.51 -1.45 0.00", "C 2.51 1.45 -0.01", "C 3.69 0.72 0.00", "C 1.22 3.55 -0.01", "C 2.47 2.83 -0.01", "C 3.69 -0.72 0.00", "C -3.69 0.72 0.00", "C -2.47 -2.83 0.01", "C -1.22 -3.55 0.01", "C -3.69 -0.72 0.00", "C -2.51 -1.45 0.01", "C -2.50 1.45 0.00", "C -2.47 2.83 0.00", "C 0.00 -2.89 0.01", "C 1.22 -3.55 0.00", "H -1.57 -0.91 0.01", "H -1.57 0.91 0.00", "H 0.00 1.82 -0.01", "H 1.57 0.91 -0.01", "H 1.57 -0.91 0.00", "H 0.00 -1.82 0.01"], "landing_from_above": ["Fe 1.02 1.77 1.33", "C -1.24 3.56 -0.07", "C -0.01 2.86 -0.14", "C 2.47 -2.83 0.06", "C 2.51 -1.44 0.03", "C 2.48 1.42 -0.15", "C 3.70 0.70 -0.08", "C 1.23 3.56 -0.22", "C 2.47 2.85 -0.22", "C 3.70 -0.72 -0.03", "C -3.68 0.73 0.07", "C -2.47 -2.83 0.14", "C -1.22 -3.55 0.14", "C -3.68 -0.72 0.11", "C -2.50 -1.44 0.15", "C -2.50 1.45 0.04", "C -2.48 2.84 -0.02", "C 0.00 -2.89 0.15", "C 1.22 -3.55 0.10", "H -1.57 -0.90 0.20", "H -1.57 0.92 0.08", "H -0.06 1.86 -0.58", "H 1.64 0.88 -0.59", "H 1.58 -0.90 0.07", "H 0.00 -1.81 0.20"], "top_of_the_path": ["Fe 0.72 0.94 0.84", "C -1.22 3.54 0.19", "C 0.02 2.85 0.41", "C 2.47 -2.84 -0.22", "C 2.50 -1.46 -0.28", "C 2.44 1.43 -0.14", "C 3.68 0.70 -0.13", "C 1.24 3.56 0.17", "C 2.45 2.85 0.05", "C 3.69 -0.73 -0.20", "C -3.68 0.71 0.11", "C -2.47 -2.84 -0.03", "C -1.22 -3.56 -0.08", "C -3.68 -0.73 0.06", "C -2.50 -1.46 0.03", "C -2.50 1.44 0.13", "C -2.46 2.83 0.17", "C 0.00 -2.90 -0.16", "C 1.22 -3.57 -0.18", "H -1.57 -0.92 0.07", "H -1.54 0.93 0.01", "H -0.06 2.34 1.48", "H 1.67 1.10 -0.89", "H 1.57 -0.92 -0.38", "H 0.00 -1.83 -0.21"]}, "notes_on_the_results": {"doubts": ["The top is a crossing of two electronic states, and not a smooth saddle. Other functionals would put that crossing elsewhere, so their single points there are probably too low."]}, "run_times": ["relaxation with r²SCAN+rVV10 in our DFT code (2 atoms): 4 s on 8 vCPUs (AMD EPYC).", "starting structures, relaxed by the learned potential PET-MAD-S 1.6 (72 atoms): 65 s on 4 vCPUs (AMD EPYC).", "r²SCAN+rVV10 relaxations in our DFT code, with searches for lower electronic states, 11 runs (72 to 73 atoms): 57 to 937 s each on 16 vCPUs (AMD EPYC).", "a search for resting places and paths, by the learned potential PET-MAD-S 1.6 (73 atoms): 1,179 s on 8 vCPUs (AMD EPYC).", "r²SCAN+rVV10 climbing elastic band in our DFT code, with a search for lower electronic states at its top, 3 runs (73 atoms): 4,289 to 4,845 s each on 16 vCPUs (AMD EPYC, Intel Xeon).", "single points in our DFT code, with searches for lower electronic states, by r²SCAN+rVV10, rev-vdW-DF2, RPBE, 5 runs (1 to 73 atoms): 174 to 1,410 s each on 16 vCPUs (AMD EPYC, Intel Xeon 6975P-C).", "HSE06+rVV10 single point in our DFT code, started from r²SCAN+rVV10's, with searches for lower electronic states, 3 runs (1 to 73 atoms): 26 to 33 s each on one H200.", "HSE06+rVV10 single point in our DFT code, started from r²SCAN+rVV10's, with searches for lower electronic states (73 atoms): 60 s on one H100.", "single points in our DFT code, with searches for lower electronic states, by r²SCAN+rVV10 (72 atoms): 321 s on 16 vCPUs (Intel Xeon Platinum 8488C).", "r²SCAN+rVV10 relaxation of the solid metal in our DFT code (1 atoms): 9 s on 8 vCPUs (AMD EPYC)."]}